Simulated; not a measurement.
{"formula": "CuAuNb2S4", "space_group": "P-3m1", "property": "band gap", "method": {"name": "HSE06, without phonons or spin–orbit coupling, but for the values that name the coupling", "program": "dft", "known_error": "In our tests on nine compounds of Cu with an early transition metal, HSE06 was usually too wide, by 0.3 eV on average, and in two such oxides of Ag it was within 0.25."}, "notes": ["HSE06's band edges were sought on its k-mesh, at points where the ground state's bands lie at or near their edges, and where its own levels pointed to a narrower gap. So a place that symmetry doesn't fix is usually taken from those bands, and is only rough.", "The change that spin–orbit coupling makes to the gap is from HSE06 made self-consistent with it.", "Coordinates of k are in the reciprocal axes of the conventional cell."], "values": {"band_gap_eV": 0.37, "gap_type": "indirect", "valence_top_at": "H", "conduction_bottom_at": "near k = (0.18, 0.18, 0)", "least_direct_gap_eV": 1.26, "least_direct_gap_at": "near k = (0.18, 0.18, 0)", "band_gap_with_spin_orbit_eV": 0.3, "least_direct_gap_with_spin_orbit_eV": 1.27}, "structure": {"cell": {"a": 3.353, "c": 15.095}, "sites": [["Cu", "1a", 0, 0, 0], ["Au", "1b", 0, 0, 0.5], ["Nb", "2d", "1/3", "2/3", 0.2445], ["S", "2c", 0, 0, 0.1418], ["S", "2c", 0, 0, 0.3463]], "relaxed_in": "r²SCAN", "starting_structure": "a calculated one from the Open Quantum Materials Database"}, "ground_state": {"method": "r²SCAN", "program": "dft", "energy_above_hull_meV_per_atom": 56, "band_gap_eV": 0.1, "band_gap_with_spin_orbit_eV": 0.0, "magnetic_order": "none"}, "run_times": {"this_property": ["HSE06 single point with band energies, 2 runs (8 atoms, bands at 2 k-points): 12 s (36 k-points) and 24 s (144 k-points) on 16 vCPUs (AMD EPYC).", "HSE06 single point (8 atoms, 144 k-points): 14 s on 16 vCPUs (AMD EPYC).", "HSE06+SOC single point with band energies (8 atoms, 36 k-points, bands at 2 k-points): 77 s on 16 vCPUs (AMD EPYC).", "Together these used 34 vCPU-minutes."]}}